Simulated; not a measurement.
{"formula": "SrTiO3", "space_group": "P2_1/m", "property": "infrared spectrum", "method": {"name": "r²SCAN, from the harmonic vibrations at Γ and the Born charges", "program": "our DFT code", "known_error": "In our tests of r²SCAN on 200 measured infrared and Raman lines of 41 crystals, half of the frequencies were within 1.6% and nine in ten within 7%, soft ones worst, but no intensity was compared with a measurement."}, "notes": ["By symmetry, the optical modes are 10Ag + 5Bg, seen in Raman spectra alone; and 4Au + 8Bu, seen in infrared spectra alone.", "Only a few kinds of bond are examined in naming a mode's motion, so it may also stretch others.", "The lines are at their harmonic, transverse frequencies. Stability away from Γ wasn't calculated. Intensities are areas, averaged over directions and for a mole of the formula as it's written. A relative one has the largest as 100, and is null where symmetry forbids the line. Brackets give the direction of the field that is absorbed. Only the main shares of the kinetic energy are given.", "The remaining notes are on the crystal's structure and ground state.", "In a wide-gap oxide of Ti, V, Nb, Ta, Mo or W, the gap in r²SCAN is typically 0 to 15% below the measured edge of absorption, by our tests."], "caution": "Some of these results are doubtful; see the notes after them.", "structure": {"cell": {"a": 5.807, "b": 3.863, "c": 7.85, "beta": 111.88}, "sites": [["Sr", "2e", 0.0531, 0.25, 0.3073], ["Ti", "2e", 0.4811, 0.25, 0.8385], ["O", "2e", 0.1928, 0.25, 0.6422], ["O", "2e", 0.5648, 0.25, 0.1097], ["O", "2e", 0.7456, 0.25, 0.7814]], "relaxed_in": "r²SCAN", "starting_structure": "a calculated one from the Open Quantum Materials Database"}, "values": {"infrared_active_lines": 12, "strongest_line_cm-1": 691, "its_intensity_km_per_mol": 790, "total_intensity_km_per_mol": 4320, "highest_polar_longitudinal_frequency_cm-1": 904, "lines": [{"frequency_cm-1": 63, "symmetry": "Ag", "relative_intensity": null, "raman_active": true, "kinetic_energy": "Sr 54%, O 33%"}, {"frequency_cm-1": 109, "symmetry": "Bu (⊥ b)", "relative_intensity": 7, "raman_active": false, "kinetic_energy": "O 60%, Sr 30%"}, {"frequency_cm-1": 110, "symmetry": "Bg", "relative_intensity": null, "raman_active": true, "kinetic_energy": "Sr 80%"}, {"frequency_cm-1": 147, "symmetry": "Ag", "relative_intensity": null, "raman_active": true, "kinetic_energy": "Sr 84%"}, {"frequency_cm-1": 162, "symmetry": "Au (∥ b)", "relative_intensity": 0, "raman_active": false, "kinetic_energy": "Ti 46%, Sr 45%"}, {"frequency_cm-1": 167, "symmetry": "Ag", "relative_intensity": null, "raman_active": true, "kinetic_energy": "O 47%, Sr 42%"}, {"frequency_cm-1": 181, "symmetry": "Bu (⊥ b)", "relative_intensity": 22, "raman_active": false, "kinetic_energy": "Sr 49%, O 34%, Ti 17%"}, {"frequency_cm-1": 204, "symmetry": "Bu (⊥ b)", "relative_intensity": 8, "raman_active": false, "kinetic_energy": "O 60%, Sr 21%, Ti 19%"}, {"frequency_cm-1": 206, "symmetry": "Bg", "relative_intensity": null, "raman_active": true, "kinetic_energy": "Ti 81%"}, {"frequency_cm-1": 211, "symmetry": "Ag", "relative_intensity": null, "raman_active": true, "kinetic_energy": "O 82%"}, {"frequency_cm-1": 256, "symmetry": "Ag", "relative_intensity": null, "raman_active": true, "kinetic_energy": "O 73%, Ti 21%"}, {"frequency_cm-1": 300, "symmetry": "Au (∥ b)", "relative_intensity": 89, "raman_active": false, "kinetic_energy": "O 84%"}, {"frequency_cm-1": 323, "symmetry": "Au (∥ b)", "relative_intensity": 43, "raman_active": false, "kinetic_energy": "O 88%"}, {"frequency_cm-1": 323, "symmetry": "Bu (⊥ b)", "relative_intensity": 12, "raman_active": false, "kinetic_energy": "O 93%"}, {"frequency_cm-1": 324, "symmetry": "Ag", "relative_intensity": null, "raman_active": true, "kinetic_energy": "O 56%, Ti 39%"}, {"frequency_cm-1": 325, "symmetry": "Bg", "relative_intensity": null, "raman_active": true, "kinetic_energy": "O 86%"}, {"frequency_cm-1": 335, "symmetry": "Bg", "relative_intensity": null, "raman_active": true, "kinetic_energy": "O 100%"}, {"frequency_cm-1": 406, "symmetry": "Ag", "relative_intensity": null, "raman_active": true, "kinetic_energy": "O 56%, Ti 44%"}, {"frequency_cm-1": 437, "symmetry": "Bu (⊥ b)", "relative_intensity": 7, "raman_active": false, "kinetic_energy": "O 82%, Ti 17%"}, {"frequency_cm-1": 438, "symmetry": "Au (∥ b)", "relative_intensity": 76, "raman_active": false, "kinetic_energy": "O 93%", "motion": "stretches Ti–O"}, {"frequency_cm-1": 538, "symmetry": "Ag", "relative_intensity": null, "raman_active": true, "kinetic_energy": "O 98%", "motion": "stretches Ti–O"}, {"frequency_cm-1": 584, "symmetry": "Bu (⊥ b)", "relative_intensity": 84, "raman_active": false, "kinetic_energy": "O 61%, Ti 38%", "motion": "stretches Ti–O"}, {"frequency_cm-1": 614, "symmetry": "Bg", "relative_intensity": null, "raman_active": true, "kinetic_energy": "O 99%", "motion": "stretches Ti–O"}, {"frequency_cm-1": 691, "symmetry": "Bu (⊥ b)", "relative_intensity": 100, "raman_active": false, "kinetic_energy": "O 79%, Ti 21%", "motion": "stretches Ti–O"}, {"frequency_cm-1": 728, "symmetry": "Ag", "relative_intensity": null, "raman_active": true, "kinetic_energy": "O 66%, Ti 33%", "motion": "stretches Ti–O"}, {"frequency_cm-1": 793, "symmetry": "Bu (⊥ b)", "relative_intensity": 99, "raman_active": false, "kinetic_energy": "O 79%, Ti 21%", "motion": "stretches Ti–O"}, {"frequency_cm-1": 841, "symmetry": "Ag", "relative_intensity": null, "raman_active": true, "kinetic_energy": "O 81%, Ti 19%", "motion": "stretches Ti–O"}]}, "ground_state": {"method": "r²SCAN", "program": "our DFT code", "energy_above_hull_meV_per_atom": 82, "magnetic_order": "none"}, "repeats": [{"of": "the infrared spectrum", "report": ["Where the record gives no value, any figure that this repeat has for it isn't a value either.", "The force constants were calculated again, by displacements in VASP with r²SCAN, on the first calculation's structure, with no atom relaxed again. The highest mode lies at 840 cm⁻¹. The line at 691 cm⁻¹ moves to 689. The strengths rest on Born charges from finite fields in VASP with r²SCAN. The strongest line, at 792 cm⁻¹ and of symmetry Bu, has 782 km/mol for each formula unit. All the infrared modes together have 4291, or 52.51 km/mol for each Å³. The strongest has 18% of the whole spectrum's strength. The next, at 689 cm⁻¹, is 100% as strong as the strongest, so a small error could make them change places."]}], "notes_on_the_results": {"notes": ["The second strongest line, at 793 cm⁻¹, is 99% as strong as the strongest, so a small error could make them change places.", "The Born charges, as means over directions and each element's atoms, are 2.58 for Sr, 3.84 for Ti and −2.14 for O. A line's dipole needn't follow from the mean Born charges, since their principal values run from −3.74 to −0.84 for O.", "The remaining notes are on the crystal's structure and ground state.", "The crystal lies 82 meV per atom above another structure of this formula, one from the Materials Project in space group I4/mcm."]}, "run_times": {"this_property": ["Our DFT code, r²SCAN DFPT Γ-point phonons, permittivity and Born charges with their ground state (10 atoms, 60 k-points, further k-points of its own for the field's response): 18 s on 16 vCPUs (AMD EPYC)."]}}